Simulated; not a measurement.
{"material": "Cu(001) on W₅Si₃(101) (W₅Si₃ structure)", "family": "metal films on silicides and a germanide", "design": {"metal": "Cu(001)", "substrate": "W5Si3(101)"}, "interface": "Cu(001) on W₅Si₃(101) (W₅Si₃ structure)", "metal_structure": "fcc", "model": "A clean film on a clean face, at 0 K. It is strained to a common cell with at least six of its atoms to a layer, and never to a smaller one or a multiple of that, even where the two lattices match, so it usually meets the face at many different sites. The work of adhesion is the work to part them, or twice the metal's surface energy if that is less. The contact angle follows from it by the Young–Dupré equation.", "method": "r²SCAN+rVV10 with PAW at 450 eV, in the DFT code. The learned potential PET-MAD searched for the face's reconstruction and the film's placing, and DFT relaxed the lowest that it found, with the ceramic's lower half held and the film's outer layers rigid. There is no dipole correction. Each material's crystal and surface energy, and an insulator's band edges, were calculated once beforehand, and aren't among this design's timed runs.", "check_against_measurements": {"summary": "No measurement of wetting was found for these crystals, so the values are unchecked. On insulating oxides and halides, the same method's changes were 0.73 J/m² off, against 0.84 for predicting none.", "properties": {}}, "warnings": ["To fit the cell, the film is strained by over 7% in one direction, far more than a thick film would hold. The work to part is that strained film's, while the metal's surface energy, which sets the contact angle and caps the work of adhesion, is the unstrained one."], "work_of_adhesion_J_per_m2": 3.63, "work_to_part_J_per_m2": 3.63, "work_to_part_before_sides_relax_J_per_m2": 3.97, "work_to_part_by_PET_MAD_J_per_m2": 2.97, "contact_angle_degrees": 37, "metal_surface_energy_J_per_m2": 2.02, "ceramic_surface_energy_mean_of_both_faces_J_per_m2": 2.68, "first_layer_above_highest_ceramic_atom_angstrom": 1.86, "first_layer_to_nearest_ceramic_atom": {"Cu–W": {"least_angstrom": 2.41, "mean_angstrom": 2.64}, "Cu–Si": {"least_angstrom": 2.33, "mean_angstrom": 2.71}}, "in_the_top_angstrom_of_a_cell_of_the_bare_face": "4 W and 3 Si", "area_angstrom2": 51.8, "film_principal_strains": [0.0716, -0.0468], "angle_as_laid_between_film_shortest_in_plane_bond_and_face_shortest_repeat_degrees": 41.7, "k_mesh": [4, 4, 1], "crystals": ["W₅Si₃ is indexed in I4/mcm, with a = 9.601 Å, c = 4.930 Å, as DFT relaxed it. It started from the Materials Project's entry mp-31219, which PET-MAD relaxed first."], "structure_relaxed_by_PET_MAD": {"cell_angstrom": [[-0.841, 7.173, 0.0], [-7.222, 0.0, 0.0], [0.0, 0.0, 25.48]], "elements": ["W", "Si", "W", "Si", "W", "W", "Si", "W", "W", "Si", "W", "Si", "W", "W", "Si", "W", "W", "Si", "W", "Si", "W", "W", "Si", "W", "W", "Si", "W", "Si", "W", "W", "Si", "W", "Cu", "Cu", "Cu", "Cu", "Cu", "Cu", "Cu", "Cu", "Cu", "Cu", "Cu", "Cu", "Cu", "Cu", "Cu", "Cu", "Cu", "Cu", "Cu", "Cu", "Cu", "Cu", "Cu", "Cu", "Cu", "Cu", "Cu", "Cu", "Cu", "Cu", "Cu", "Cu"], "positions_angstrom": [[-3.512, 0.291, 5.5], [-6.663, 3.776, 5.663], [-0.779, 1.521, 5.99], [-3.03, 2.75, 5.598], [-6.808, 6.308, 5.789], [-4.333, 4.861, 6.21], [-2.164, 6.233, 5.819], [-5.3, 1.857, 6.641], [-1.519, 4.172, 7.206], [-5.292, 6.823, 7.795], [-2.428, 1.151, 7.948], [-3.786, 3.334, 8.071], [-7.862, 6.922, 8.001], [-6.173, 4.452, 8.242], [-7.409, 2.312, 8.461], [-3.261, 5.775, 8.833], [-5.17, 1.666, 9.484], [-1.037, 5.169, 9.889], [-2.287, 3.0, 10.103], [-4.641, 4.094, 10.272], [-0.58, 0.529, 10.307], [-5.985, 6.266, 10.336], [-3.102, 0.62, 10.503], [-6.967, 3.311, 10.984], [-3.153, 5.582, 11.659], [-6.232, 1.322, 12.322], [-4.005, 2.648, 12.272], [-5.553, 4.656, 12.726], [-1.605, 1.207, 12.574], [-7.7, 6.038, 12.477], [-1.684, 3.782, 12.701], [-4.142, -0.027, 12.738], [-10.014, 9.851, 14.756], [-7.924, 7.975, 14.566], [-13.57, 9.816, 14.575], [-11.597, 8.13, 14.87], [-9.72, 6.374, 14.357], [-8.425, 11.618, 14.676], [-13.233, 6.209, 14.808], [-11.98, 11.626, 14.444], [-10.265, 11.693, 16.386], [-8.166, 9.81, 16.394], [-13.806, 11.586, 16.434], [-11.85, 9.918, 16.467], [-9.726, 8.001, 16.423], [-7.834, 6.264, 16.426], [-13.447, 8.073, 16.454], [-11.34, 6.201, 16.391], [-10.01, 9.844, 18.199], [-7.994, 8.05, 18.199], [-13.621, 9.844, 18.199], [-11.605, 8.05, 18.199], [-9.589, 6.257, 18.199], [-8.415, 11.637, 18.199], [-13.2, 6.257, 18.199], [-12.026, 11.637, 18.199], [-10.22, 11.637, 19.98], [-8.204, 9.844, 19.98], [-13.831, 11.637, 19.98], [-11.815, 9.844, 19.98], [-9.8, 8.05, 19.98], [-7.784, 6.257, 19.98], [-13.411, 8.05, 19.98], [-11.395, 6.257, 19.98]]}, "structure_relaxed_by_DFT": {"cell_angstrom": [[-0.841, 7.173, 0.0], [-7.222, 0.0, 0.0], [0.0, 0.0, 25.48]], "elements": ["W", "Si", "W", "Si", "W", "W", "Si", "W", "W", "Si", "W", "Si", "W", "W", "Si", "W", "W", "Si", "W", "Si", "W", "W", "Si", "W", "W", "Si", "W", "Si", "W", "W", "Si", "W", "Cu", "Cu", "Cu", "Cu", "Cu", "Cu", "Cu", "Cu", "Cu", "Cu", "Cu", "Cu", "Cu", "Cu", "Cu", "Cu", "Cu", "Cu", "Cu", "Cu", "Cu", "Cu", "Cu", "Cu", "Cu", "Cu", "Cu", "Cu", "Cu", "Cu", "Cu", "Cu"], "positions_angstrom": [[-3.512, 0.291, 5.5], [-6.663, 3.776, 5.663], [-0.779, 1.521, 5.99], [-3.03, 2.75, 5.598], [-6.808, 6.308, 5.789], [-4.333, 4.861, 6.21], [-2.164, 6.233, 5.819], [-5.3, 1.857, 6.641], [-1.519, 4.172, 7.206], [-5.292, 6.823, 7.795], [-2.428, 1.151, 7.948], [-3.786, 3.334, 8.071], [-7.862, 6.922, 8.001], [-6.173, 4.452, 8.242], [-7.409, 2.312, 8.461], [-3.261, 5.775, 8.833], [-5.165, 1.662, 9.49], [-1.026, 5.196, 9.903], [-2.261, 3.03, 10.098], [-4.63, 4.105, 10.284], [-0.549, 0.546, 10.334], [-5.955, 6.296, 10.329], [-3.08, 0.647, 10.515], [-6.938, 3.33, 10.989], [-3.132, 5.6, 11.675], [-6.218, 1.329, 12.366], [-4.023, 2.648, 12.275], [-5.524, 4.668, 12.728], [-1.572, 1.226, 12.601], [-7.664, 6.028, 12.459], [-1.69, 3.794, 12.71], [-4.124, -0.017, 12.762], [-10.065, 9.864, 14.744], [-7.91, 7.956, 14.556], [-13.573, 9.806, 14.546], [-11.6, 8.116, 14.888], [-9.716, 6.367, 14.355], [-8.46, 11.626, 14.663], [-13.242, 6.194, 14.794], [-11.994, 11.626, 14.444], [-10.277, 11.687, 16.383], [-8.182, 9.809, 16.352], [-13.82, 11.578, 16.41], [-11.875, 9.924, 16.441], [-9.723, 7.993, 16.404], [-7.846, 6.256, 16.402], [-13.457, 8.067, 16.441], [-11.342, 6.185, 16.373], [-10.018, 9.837, 18.161], [-8.002, 8.043, 18.161], [-13.63, 9.837, 18.161], [-11.614, 8.043, 18.161], [-9.598, 6.25, 18.161], [-8.423, 11.63, 18.161], [-13.209, 6.25, 18.161], [-12.034, 11.63, 18.161], [-10.229, 11.63, 19.941], [-8.213, 9.837, 19.941], [-13.84, 11.63, 19.941], [-11.824, 9.837, 19.941], [-9.808, 8.043, 19.941], [-7.792, 6.25, 19.941], [-13.419, 8.043, 19.941], [-11.403, 6.25, 19.941]]}, "run_times": ["search of a film's placings with PET-MAD (64 atoms): 54 s on 16 vCPUs (AMD EPYC).", "r²SCAN+rVV10 relaxation of a slab, 5 runs (32 to 64 atoms): 23 to 160 s each on 16 vCPUs (AMD EPYC)."]}